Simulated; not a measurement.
{"formula": "SiS2", "space_group": "P2_1/c", "property": "point defect", "of": {"defect": "S vacancy", "site": ["S", "4e", 0.4054, 0.1372, 0.5843]}, "method": {"name": "DD-RSH-CAM supercell at one k-point, with the atoms held where r²SCAN left them after a search in PBEsol, and corrected for its size", "program": "VASP 6.6.1, with our DFT code for the band gap and the permittivities, and pydefect 0.10.1 for the correction", "known_error": "Seven anion vacancies' levels were 0.2 eV from measured ones on average."}, "notes": ["The remaining notes are on the crystal's structure and ground state.", "The gap in r²SCAN is typically 20 to 30% too narrow, by our tests."], "caution": "Some of these results are doubtful; see the notes after them.", "structure": {"cell": {"a": 7.39, "b": 7.52, "c": 15.081, "beta": 101.89}, "sites": [["Si", "4e", 0.0591, 0.1406, 0.3365], ["Si", "4e", 0.1966, 0.1294, 0.6645], ["Si", "4e", 0.3653, 0.1295, 0.0009], ["S", "4e", 0.0863, 0.611, 0.9036], ["S", "4e", 0.0894, 0.1276, 0.921], ["S", "4e", 0.2242, 0.6228, 0.2308], ["S", "4e", 0.2554, 0.1409, 0.2495], ["S", "4e", 0.4054, 0.1372, 0.5843], ["S", "4e", 0.4143, 0.6184, 0.5713]], "relaxed_in": "r²SCAN", "starting_structure": "a calculated one from the Materials Project"}, "values": {"host_band_gap_eV": 4.68, "stable_charges": [2, 0, -1, -2], "transition_levels": [{"charges": "+2/0", "above_valence_band_eV": 1.37, "below_conduction_band_eV": 3.31}, {"charges": "0/-1", "above_valence_band_eV": 4.04, "below_conduction_band_eV": 0.65}, {"charges": "-1/-2", "above_valence_band_eV": 4.42, "below_conduction_band_eV": 0.27}]}, "ground_state": {"method": "r²SCAN", "program": "our DFT code", "energy_above_hull_meV_per_atom": 18, "magnetic_order": "none"}, "notes_on_the_results": {"notes": ["Charges from +2 to −2 were calculated, in a supercell of 72 atoms whose images lie 10.5 Å apart. There, at one mean-value k-point, away from Γ, VASP relaxed 15 defect structures with PBEsol, and then, with r²SCAN, the best at each charge that the defect held. A relaxation stops, often at its first step in the second functional, once it is predicted to gain under 4 meV more in the first or 8 meV in the second, and that gain is counted. One that runs out of steps may have up to 50 meV left. The size correction (after Kumagai and Oba) uses a static permittivity of 5.5 to 6.4 by axis. Of three sites it is on the one that is lowest at a charge of +2, by 0.29 and 0.85 eV in PBEsol. Its other charges were started only there, and on another site its levels may differ. Of the six sites that S has, only three were calculated.", "VASP then ran DD-RSH-CAM on five of the defect's structures and on the perfect cell, with the atoms held. Those are the states that were stable in r²SCAN or might become so, and the hybrid hasn't tested any other charge. The valence-band top is the perfect cell's highest level, moved by r²SCAN's step from its k-point to the true top, and the gap of 4.7 eV is DD-RSH-CAM's by our DFT code. DD-RSH-CAM's share of exact exchange falls from 100% at short range to 22% at long range, which is the inverse of the crystal's electronic permittivity, and is half way between at 0.4 Å.", "As the Fermi level rises through the gap, the defect's charge goes from +2 to 0, then −1, then −2. (+2/0) lies 1.37 eV above the valence-band top and 3.31 eV below the conduction-band bottom. It takes more than one electron at once (negative U), and there the charge +1 lies 0.75 eV higher. (0/−1) lies 4.04 eV above the valence-band top and 0.65 eV below the conduction-band bottom. (−1/−2) lies 4.42 eV above the valence-band top and 0.27 eV below the conduction-band bottom.", "Counting from the valence-band top, the study from r²SCAN's energies, in HSE06's gap of 3.9 eV, has (+2/0) at 0.87 eV; (0/−1) at 3.41 eV; (−1/−2) at 3.83 eV. That puts (+2/0) 3.00 eV, (0/−1) 0.45 eV and (−1/−2) 0.03 eV below HSE06's conduction-band bottom.", "At a charge of +2, its 2 nearest Si (at first 2.15 Å away) move about 0.85 Å outwards. At a charge of 0, its 2 nearest Si (at first 2.15 Å away) move about 0.2 Å inwards. At a charge of −1, with one unpaired electron and 77% of the atoms' spin on two Si and one S, its 2 nearest Si (at first 2.15 Å away) move by 0.1 to 0.4 Å inwards. At a charge of −2, its 2 nearest Si (at first 2.15 Å away) move by 0.2 to 0.6 Å inwards.", "That near the conduction-band bottom, and at so high a charge, (−1/−2) may not lie in the gap at all, given the error of the correction for the cell's size.", "The remaining notes are on the crystal's structure and ground state.", "The crystal lies 18 meV per atom above another structure of this formula, one built by analogy with a form of GeS₂, in space group P2_1/c too, whose strongest bonds, judged by their lengths, form layers.", "Another structure of this formula, a measured one (COD 1010272) in space group Ibam, whose strongest bonds, judged by their lengths, form chains, lies 16 meV per atom below the crystal."]}, "run_times": {"this_property": ["Our DFT code, r²SCAN DFPT permittivity and Born charges with their ground state (36 atoms, 12 k-points, further k-points of its own for the field's response): 52 s on 16 vCPUs (AMD EPYC).", "Our DFT code, RPA@r²SCAN dielectric matrix at one q-point with its ground state (36 atoms, 2 k-points, 3,421 empty bands, 100 eV screening cutoff): 7.5 min on 16 vCPUs (Intel Xeon).", "Our DFT code, DD-RSH-CAM single point (36 atoms, 9 k-points): 88 s on 32 vCPUs (AMD EPYC).", "Our DFT code, DD-RSH-CAM's screened stand-in single point with band energies (36 atoms, 9 k-points, bands at 1 k-point): 2.0 min on 32 vCPUs (AMD EPYC).", "Our DFT code, r²SCAN single point (36 atoms, 12 k-points): 10 s on 4 vCPUs (AMD EPYC).", "Our DFT code, HSE06 single point with band energies (36 atoms, 9 k-points, bands at 1 k-point): 1.7 min on 32 vCPUs (AMD EPYC).", "Our DFT code, r²SCAN single point with band energies (36 atoms, 24 k-points, bands at 4 k-points): 14 s on 16 vCPUs (AMD EPYC).", "Our DFT code, r²SCAN DFPT Γ-point phonons, permittivity and Born charges with their ground state (36 atoms, 12 k-points, further k-points of its own for the field's response): 2.0 min on 16 vCPUs (AMD EPYC).", "pydefect, finite-size charge corrections, 20 runs: 2 to 4 s each on 4 vCPUs (AMD EPYC), summing to 53 s.", "Its runs, timed or not, include those on the perfect crystal, and the semilocal search for the defect's structures."]}}